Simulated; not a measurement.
{"material": "amorphous Si₇₉P₁₅Al₆ oxide", "family": "silicate glasses and oxynitrides", "design": {"base": "Si", "second": "Al", "second_percent": 6, "third": "P", "third_percent": 15, "fourth": null, "fourth_percent": 0, "nitrogen": 0}, "nominal_atomic_percent": {"Al": 1.97, "O": 67.16, "P": 4.93, "Si": 25.94}, "method": "One cell of this glass, which learned potentials quenched from the melt and DFT then relaxed. One cell's values scatter about the glass's. Springs kept the hot anions from pairing. So fast a quench leaves more disorder than a real glass has, and the composition may really crystallise or unmix. VASP then calculated the cells in r²SCAN+rVV10 at one k-point, without spin. A cell counts as relaxed if no force is over 0.15 eV/Å. A learned potential proposes how the ions follow a strain or a field, and directions in which it slides are pinned. That can leave one cell's modulus a fifth too high. The moduli are Voigt's averages, an upper bound. Neighbours are counted within 1.32 times the cation's usual distance to its three nearest anions, and their means are over the cations. The mean bond length averages each kind of bond's median. The formation energy is from the elements' crystals and molecules, whose runs had their own cutoff and k-meshes, with no correction. The electrons' responses are plain r²SCAN's. The spectrum is of independent electrons on a finer mesh, with the empty bands raised by HSE06's shift. Tauc's line is fitted where α is 30,000 to 200,000 per cm, and no gap is given where it ends well below the cells' lowest transitions. The index is at 633 nm, from ε∞ in a finite field, with that spectrum's dispersion.", "check_against_measurements": {"summary": "Against measurements on dense films and bulk glasses of oxides and oxynitrides, this method's mean error, and its root-mean-square error in a change, were: density 1% low and 5% (45 cases); Young's modulus 18% low and 21% (29 cases); index 1% high and 3% (34 cases); dielectric constant κ 3% low and 37% (76 cases); Tauc gap 13% low and 23% (31 cases, and 1 with no value). Over amorphous materials of all sorts, they were 1% high and 2% for 50 bond lengths, and 1% high and 13% for 53 coordination numbers. No formation energy or thermal conductivity was compared.", "properties": {"density": {"bar": "met", "least_change_taken_as_resolved": "12%"}, "Young's modulus": {"bar": "missed, with an error in a change of 21% (23% among films), against a bar of 11% and 64% for predicting no change", "least_change_taken_as_resolved": "26%"}, "refractive index": {"bar": "missed, with an error in a change of 4.1% among films, against a bar of 3.5% and 19% for predicting no change", "least_change_taken_as_resolved": "7%"}, "dielectric constant κ": {"bar": "missed, with an error in a change of 37% (45% among films), against a bar of 15% and 90% for predicting no change", "least_change_taken_as_resolved": "57%"}, "Tauc gap": {"bar": "missed, with an error in a change of 23%, against a bar of 9% and 39% for predicting no change", "least_change_taken_as_resolved": "26%"}, "mean bond length": {"bar": "missed, with an error in a change of 2.7% among films, against a bar of 2% and 22% for predicting no change", "least_change_taken_as_resolved": "4%"}, "mean coordination number": {"bar": "missed, with an error in a change of 13% (15% among films), against a bar of 10% and 69% for predicting no change", "least_change_taken_as_resolved": "17%"}}}, "atoms_in_the_cell": {"Al": 2, "O": 65, "P": 4, "Si": 26}, "density_g_per_cm3": 2.44, "youngs_modulus_gpa": 87.537, "mean_coordination": 4.094, "mean_bond_length_angstrom": 1.625, "formation_energy_ev_per_atom": -2.894, "bulk_modulus_gpa": 51.213, "shear_modulus_gpa": 36.02, "failures": [], "structure_from_the_learned_potential": {"cubic_cell_side_angstrom": 11.006, "positions_angstrom": {"Al": [[8.864, 3.561, 5.093], [9.955, 10.111, 5.43]], "O": [[5.863, 0.713, 5.762], [10.336, 9.3, 10.571], [4.588, 8.497, 2.058], [3.667, 10.925, 2.606], [1.075, 2.064, 7.468], [8.514, 4.713, 9.192], [1.981, 5.043, 0.518], [8.182, 1.571, 6.831], [4.303, 6.7, 8.405], [3.317, 0.21, 5.159], [1.807, 6.46, 9.319], [9.39, 9.004, 6.787], [1.005, 3.816, 9.447], [10.913, 6.731, 6.409], [4.908, 10.976, 9.302], [1.54, 5.095, 5.531], [8.848, 9.944, 1.698], [10.356, 0.824, 0.07], [4.698, 4.362, 9.361], [5.12, 9.547, 4.37], [10.5, 8.623, 4.588], [7.082, 1.681, 9.171], [6.527, 5.722, 8.158], [0.644, 10.924, 8.982], [4.702, 9.732, 6.967], [8.168, 1.374, 1.515], [10.568, 5.619, 10.562], [7.023, 10.673, 10.851], [7.533, 2.324, 4.559], [8.093, 5.274, 0.685], [10.281, 2.379, 4.764], [5.475, 1.917, 3.035], [5.477, 1.728, 0.25], [1.481, 1.364, 3.706], [8.599, 6.957, 5.059], [1.419, 7.072, 3.695], [5.253, 3.951, 4.531], [0.359, 10.839, 6.306], [6.171, 6.324, 5.172], [1.72, 9.66, 3.619], [7.744, 4.556, 4.017], [10.129, 4.842, 4.971], [9.052, 0.014, 8.911], [3.642, 7.464, 10.882], [10.906, 4.413, 7.278], [0.007, 8.428, 1.969], [7.32, 6.816, 2.778], [3.769, 3.283, 1.373], [3.677, 6.141, 4.75], [4.643, 4.833, 6.845], [10.589, 2.149, 2.329], [3.087, 8.913, 8.872], [9.75, 2.485, 8.631], [10.378, 0.071, 3.786], [8.76, 7.636, 0.697], [6.152, 7.059, 0.491], [9.542, 3.271, 0.231], [6.337, 10.478, 2.3], [8.275, 10.691, 5.079], [8.111, 4.3, 6.728], [2.769, 0.219, 7.735], [8.708, 6.621, 7.61], [6.343, 3.789, 2.007], [2.262, 4.642, 3.067], [4.153, 5.883, 1.823]], "P": [[8.006, 5.296, 7.861], [10.902, 1.46, 3.71], [4.981, 5.301, 8.285], [0.103, 5.263, 6.022]], "Si": [[9.634, 1.882, 1.028], [9.213, 4.74, 10.702], [3.152, 7.39, 9.373], [6.398, 3.24, 3.597], [6.082, 0.767, 10.1], [2.509, 0.043, 3.766], [8.5, 1.44, 8.4], [0.189, 3.111, 8.248], [5.238, 2.623, 1.568], [4.934, 5.313, 5.295], [7.573, 10.853, 1.365], [1.177, 0.426, 7.527], [1.115, 5.255, 10.2], [4.929, 9.887, 2.795], [3.061, 4.691, 1.652], [7.44, 0.921, 5.529], [3.879, 10.215, 8.282], [4.655, 7.23, 1.087], [4.749, 10.554, 5.576], [7.486, 6.182, 4.24], [7.563, 6.703, 1.189], [2.222, 5.793, 4.183], [0.619, 8.485, 3.482], [10.34, 10.742, 9.859], [9.426, 7.521, 6.323], [9.783, 8.827, 1.011]]}}, "structure_relaxed_by_dft": {"cubic_cell_side_angstrom": 10.985, "positions_angstrom": {"Al": [[8.852, 3.561, 5.091], [9.94, 10.098, 5.397]], "O": [[5.854, 0.712, 5.749], [10.331, 9.27, 10.535], [4.579, 8.479, 2.052], [3.672, 10.911, 2.59], [1.068, 2.076, 7.422], [8.501, 4.702, 9.174], [1.969, 5.032, 0.527], [8.171, 1.561, 6.814], [4.309, 6.693, 8.411], [3.307, 0.199, 5.144], [1.798, 6.439, 9.289], [9.378, 9.008, 6.772], [1.003, 3.802, 9.435], [10.89, 6.729, 6.406], [4.898, 10.949, 9.29], [1.536, 5.094, 5.543], [8.853, 9.921, 1.688], [10.342, 0.816, 0.067], [4.679, 4.358, 9.363], [5.113, 9.52, 4.364], [10.481, 8.616, 4.558], [7.071, 1.685, 9.163], [6.513, 5.689, 8.15], [0.641, 10.919, 8.944], [4.687, 9.706, 6.955], [8.16, 1.375, 1.521], [10.545, 5.618, 10.545], [7.016, 10.648, 10.836], [7.534, 2.326, 4.548], [8.076, 5.256, 0.698], [10.272, 2.387, 4.755], [5.476, 1.906, 3.038], [5.462, 1.714, 0.258], [1.48, 1.37, 3.698], [8.593, 6.948, 5.05], [1.416, 7.051, 3.688], [5.249, 3.94, 4.533], [0.364, 10.831, 6.265], [6.166, 6.31, 5.18], [1.717, 9.645, 3.577], [7.737, 4.553, 4.007], [10.113, 4.841, 4.968], [9.027, 0.006, 8.896], [3.602, 7.448, 10.873], [10.876, 4.424, 7.278], [0.011, 8.377, 1.943], [7.294, 6.815, 2.77], [3.75, 3.261, 1.385], [3.672, 6.127, 4.744], [4.627, 4.83, 6.849], [10.582, 2.159, 2.324], [3.067, 8.899, 8.851], [9.732, 2.48, 8.614], [10.356, 0.086, 3.764], [8.72, 7.624, 0.67], [6.119, 7.025, 0.477], [9.536, 3.265, 0.222], [6.342, 10.451, 2.31], [8.261, 10.669, 5.048], [8.1, 4.286, 6.722], [2.769, 0.233, 7.717], [8.683, 6.606, 7.599], [6.328, 3.787, 1.998], [2.237, 4.614, 3.077], [4.132, 5.864, 1.838]], "P": [[7.988, 5.282, 7.851], [10.886, 1.469, 3.701], [4.969, 5.289, 8.287], [0.099, 5.263, 6.021]], "Si": [[9.626, 1.882, 1.023], [9.191, 4.734, 10.684], [3.138, 7.378, 9.356], [6.397, 3.238, 3.591], [6.071, 0.762, 10.085], [2.506, 0.047, 3.747], [8.483, 1.435, 8.384], [0.189, 3.108, 8.231], [5.227, 2.611, 1.572], [4.925, 5.299, 5.3], [7.573, 10.829, 1.37], [1.179, 0.438, 7.491], [1.11, 5.245, 10.184], [4.928, 9.864, 2.789], [3.042, 4.669, 1.663], [7.429, 0.92, 5.507], [3.867, 10.197, 8.268], [4.628, 7.207, 1.087], [4.743, 10.531, 5.567], [7.474, 6.18, 4.233], [7.532, 6.686, 1.178], [2.215, 5.776, 4.185], [0.62, 8.462, 3.456], [10.325, 10.716, 9.832], [9.4, 7.518, 6.325], [9.767, 8.793, 0.99]]}}, "run_times": ["melt and quench on the learned potential PET-MAD-S 1.6 (with VASP's single points, to correct its pressure), 6 runs (97 to 104 atoms): 4,774 to 7,324 s each on 4 vCPUs (AMD EPYC, Intel Xeon).", "r²SCAN+rVV10 relaxation in VASP, 6 runs (97 to 104 atoms): 303 to 799 s each on 16 vCPUs (AMD EPYC, Intel Xeon).", "r²SCAN response to a field in VASP, 4 runs (97 to 104 atoms): 1,074 to 1,334 s each on 16 vCPUs (AMD EPYC, Intel Xeon).", "r²SCAN response to a field in VASP (again, by damped steps, as the Born charges had missed their sum rule), 2 runs (97 to 98 atoms): 1,548 to 2,092 s each on 16 vCPUs (AMD EPYC, Intel Xeon).", "r²SCAN+rVV10 force constants in VASP, 4 runs (97 to 104 atoms): 426 to 1,059 s each on 16 vCPUs (AMD EPYC, Intel Xeon).", "r²SCAN+rVV10 elastic constants in VASP, 6 runs (97 to 104 atoms): 677 to 1,382 s each on 16 vCPUs (AMD EPYC, Intel Xeon).", "HSE06 levels in VASP, 4 runs (97 to 104 atoms): 143 to 360 s each on 16 vCPUs (AMD EPYC, Intel Xeon).", "r²SCAN optical spectrum in VASP, 4 runs (97 to 104 atoms): 344 to 760 s each on 16 vCPUs (AMD EPYC, Intel Xeon)."]}